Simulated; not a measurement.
{"formula": "Cs", "space_group": "Im-3m", "property": "the elastic constants, and the bulk, shear and Young's moduli", "method": {"name": "small strains, starting from the crystal as relaxed in PBEsol", "program": "our DFT code", "run_in": "PBEsol", "as_run": ["Our DFT code strained the relaxed crystal, in PBEsol."], "by_quantity": ["elastic constant C₁₁, elastic constant C₁₂, elastic constant C₁₃, elastic constant C₃₃, elastic constant C₄₄, elastic constant C₆₆: PBEsol; from a calculation that gave no moduli"], "in_general": "The cell is strained slightly along each independent direction, its atoms are relaxed, and the elastic constants are read from the stresses, in the ground state's own method and magnetic order. The moduli are Hill's means for a dense polycrystal at 0 K. They say how a perfect crystal gives at first, and nothing of when it yields or breaks. Our DFT code, VASP or ABINIT gives the forces and stresses, and our own scripts fit the constants to them. Outside our DFT code they also relax the atoms, and they correct VASP's stress for its cutoff."}, "notes": ["Our DFT code strained the relaxed crystal, in PBEsol."], "caution": "Some of these results are doubtful; see the notes after them.", "values": {"bulk_modulus_in_GPa": null, "shear_modulus_in_GPa": null, "Young's_modulus_in_GPa": null}, "structure": {"cell": {"a": 6.005}, "sites": [["Cs", "2a", 0, 0, 0]], "relaxed_in": "PBEsol", "starting_structure": "a measured one from the Crystallography Open Database"}, "notes_on_the_results": {"notes": ["Elastic constants in GPa (atoms relaxed under strains of about 2%): C₁₁ = 2.3, C₁₂ = 2.0, C₄₄ = 1.5.", "Hill's mean would give a bulk modulus of 2.1 GPa and a shear modulus of 0.7 GPa. Those may be far off, and don't count as results, since a strain in the proportions ε₁ = ε₂ = −0.5, ε₃ = 1 costs too little to tell whether the crystal is mechanically stable."]}, "run_times": {"this_calculation": ["Our DFT code, PBEsol relaxation in a fixed cell for the elastic constants, 2 runs (1 atom, 16×16×16 k-mesh, 1 step): 9 s each on 4 vCPUs (AMD EPYC)."]}}